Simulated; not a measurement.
{"formula": "MgFeAlO4", "space_group": "P4_122", "property": "relaxed structure and formation energy", "method": {"name": "r²SCAN+U (U = 2.5 eV on Fe)", "program": "dft", "known_error": "On oxides and halides with a U in our tests, it missed measured formation enthalpies by 0.03 eV per atom and volumes by 1% on average. Its competing phases and elements may have used any of our builds. Put on one zero, their energies agreed within 0.13 meV per atom in nine of ten, but about one magnetic run in fifty ended in another state."}, "notes": ["A learned potential took the relaxation's first steps, and DFT finished it. No distortion of lower symmetry was looked for, except any that an order of spins or orbitals brings, so the crystal may be unstable against one.", "The hull is built from a list of measured and predicted phases of these elements, in the same method. Most of those were relaxed by a learned potential and then loosely by DFT, which in a few left the potential's cell as it was.", "The energies of the metals with a U, and of O₂, F₂ and Cl₂, each have a shift that is fitted to measured formation enthalpies.", "A label such as O1 counts that element's sites, in the structure's order.", "The formation energy is relative to hcp Mg, Fe's fitted energy, fcc Al and O₂'s fitted energy.", "Its gap is called direct or indirect in the zone of the magnetic cell, which is twice as large as the crystal's primitive cell and folds its bands.", "In our tests on oxides, the gap in r²SCAN with a U missed measured ones by 0.5 eV on average, and was about as often too wide as too narrow.", "r²SCAN+U can choose the wrong magnetic order, or give one to a crystal that really has none."], "caution": "Some of these results are doubtful; see the notes after them.", "structure": {"cell": {"a": 5.821, "c": 8.227}, "sites": [["Mg", "4a", 0, 0.2443, 0], ["Fe", "4b", 0.5, 0.2411, 0], ["Al", "4c", 0.2516, 0.2516, 0.375], ["O", "8d", 0.0018, 0.2546, 0.7489], ["O", "8d", 0.2541, 0.4955, 0.9965]], "relaxed_in": "r²SCAN+U (U = 2.5 eV on Fe)", "before_relaxation": {"source": "a calculated one from the Open Quantum Materials Database", "space_group": "P4_122", "cell": {"a": 5.812, "c": 8.21}, "sites": [["Mg", "4a", 0, 0.2451, 0], ["Fe", "4b", 0.5, 0.2422, 0], ["Al", "4c", 0.2511, 0.2511, 0.375], ["O", "8d", 0.003, 0.2545, 0.7494], ["O", "8d", 0.2539, 0.4951, 0.9965]]}}, "values": {"formation_energy_eV_per_atom": -2.677, "energy_above_hull_meV_per_atom": 48, "band_gap_eV": 2.39, "gap_is_direct": false, "least_direct_gap_eV": 2.45, "density_g_per_cm3": 4.08, "volume_Å3_per_atom": 9.96, "magnetic_order": "antiferromagnetic", "kind_of_order_is_decided_in_this_method": true, "net_moment_μB_per_formula_unit": 0.0, "dimensions_of_bonding": 3, "is_polar": false, "nearest_neighbours_Å": {"Al–O": 1.79, "Fe–O": 2.0, "Mg–O": 2.05}, "neighbours": {"Mg": "6 O (2 at 2.05, 2 at 2.07 and 2 at 2.08 Å) [MgO₆ octahedron]", "Fe": "6 O (2 at 2.00, 2 at 2.03 and 2 at 2.06 Å) [FeO₆ octahedron]", "Al": "4 O (2 at 1.79 and 2 at 1.81 Å) [AlO₄ tetrahedron]", "O1": "1 Al at 1.79 Å, 1 Fe at 2.00 Å and 2 Mg at 2.05 and 2.07 Å", "O2": "1 Al at 1.81 Å, 2 Fe at 2.03 and 2.06 Å and 1 Mg at 2.08 Å"}, "shortest_distances_of_other_pairs_Å": {"Mg–Mg": 2.88, "Mg–Fe": 2.9, "Fe–Fe": 2.96, "Fe–Al": 3.37, "Mg–Al": 3.4, "Al–Al": 3.55}, "lowest_mixture_of_other_formulas": [{"formula": "MgAl2O4", "space_group": "Fd-3m", "share_of_atoms": 0.5, "formation_energy_eV_per_atom": -3.339, "structure_is_from": "the Materials Project"}, {"formula": "MgFe2O4", "space_group": "P4_122", "share_of_atoms": 0.5, "formation_energy_eV_per_atom": -2.111, "structure_is_from": "the Materials Project"}], "energy_above_that_mixture_meV_per_atom": 48}, "measured": ["Measured on MgAlFeO4 (spinel, Fd-3m): saturation moment per atom 0.043 μB."], "notes_on_the_results": {"notes": ["Through its 6 O, Mg shares edges with 2 Mg and 4 Fe, and corners with 6 Al. Through its 6 O, Fe shares edges with 4 Mg and 2 Fe, and corners with 6 Al. Through its 4 O, Al shares corners with 6 Mg and 6 Fe.", "Another structure of this formula, one from the Materials Project in space group Imma, lies 17 meV per atom below the crystal. That structure has a formation energy of −2.694 eV per atom and 9.9 Å³ per atom, and is listed with 14 atoms in its primitive cell. On its own mesh of k-points, that structure's gap is 3.1 eV in r²SCAN+U (a full calculation may find another magnetic order, and a gap that differs by about 1 eV).", "Occupations of the d shells' natural orbitals, out of 1 for each spin, with U = 2.5 eV on Fe: Fe, majority 1.00 × 3, 0.99 × 2 and minority 0.27, 0.26, 0.09, 0.08, 0.07."]}, "run_times": {"relaxation_and_ground_state": ["The learned potential PET-OMat, first guess at the structure, which DFT may not use (28 atoms): 12 s on 4 vCPUs (AMD EPYC).", "r²SCAN+U single point, 6 runs (28 atoms): from 13 s (36 k-points, light settings) to 26 s (36 k-points, spin-polarised) on 4 vCPUs, summing to 1.8 min.", "r²SCAN+U single point, 8 runs (spin-polarised): from 15 s (28 atoms, 36 k-points, light settings) to 34 s (56 atoms, 96 k-points) on 16 vCPUs (Intel Xeon), summing to 2.9 min.", "r²SCAN+U relaxation, 2 runs (28 atoms, 36 k-points, spin-polarised): 22 s (5 steps) and 41 s (6 steps) on 16 vCPUs (Intel Xeon).", "r²SCAN+U search for the lowest filling of the orbitals (28 atoms, 8 k-points, spin-polarised, light settings): 3.4 min on 4 vCPUs (AMD EPYC).", "r²SCAN+U single point with band energies, 3 runs (56 atoms, 96 k-points, spin-polarised): from 1.7 min (bands at 18 k-points) to 2.0 min (bands at 53 k-points) on 16 vCPUs (Intel Xeon), summing to 5.4 min.", "Together these used 2.8 vCPU-hours."]}}